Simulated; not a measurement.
{"formula": "Rh4AgGa5", "space_group": "P4/mmm", "property": "relaxed structure and formation energy", "method": {"name": "r²SCAN", "program": "dft", "known_error": "On alloys and other crystals with few anions or none in our tests, it missed measured formation enthalpies by 0.05 eV per atom and volumes by 1.5% on average. Its competing phases and elements may have used any of our builds. Put on one zero, their energies agreed within 0.13 meV per atom in nine of ten, but about one magnetic run in fifty ended in another state."}, "notes": ["A learned potential took the relaxation's first steps, and DFT finished it. No distortion of lower symmetry was looked for, except any that an order of spins or orbitals brings, so the crystal may be unstable against one.", "The hull is built from a list of measured and predicted phases of these elements, in the same method. Most of those were relaxed by a learned potential and then loosely by DFT, which in a few left the potential's cell as it was.", "In our tests the cohesive energies of 22 transition metals missed by 0.4 eV per atom on average, and a compound carries its elements' errors in proportion.", "The states at the Fermi level are averaged over about 0.1 eV.", "A label such as Rh1 counts that element's sites, in the structure's order.", "The formation energy is relative to fcc Rh, fcc Ag and α-Ga.", "Our list of phases has no other structure of this formula, so none was compared."], "structure": {"cell": {"a": 2.997, "c": 15.825}, "sites": [["Rh", "2g", 0, 0, 0.213], ["Rh", "2g", 0, 0, 0.405], ["Ag", "1a", 0, 0, 0], ["Ga", "1d", 0.5, 0.5, 0.5], ["Ga", "2h", 0.5, 0.5, 0.1181], ["Ga", "2h", 0.5, 0.5, 0.3087]], "relaxed_in": "r²SCAN", "before_relaxation": {"source": "a calculated one from the Alexandria database", "space_group": "P4/mmm", "cell": {"a": 3.033, "c": 16.006}, "sites": [["Rh", "2g", 0, 0, 0.2125], ["Rh", "2g", 0, 0, 0.4049], ["Ag", "1a", 0, 0, 0], ["Ga", "1d", 0.5, 0.5, 0.5], ["Ga", "2h", 0.5, 0.5, 0.1176], ["Ga", "2h", 0.5, 0.5, 0.3082]]}}, "values": {"formation_energy_eV_per_atom": -0.541, "energy_above_hull_meV_per_atom": 76, "cohesive_energy_eV_per_atom": 4.42, "band_gap_eV": 0.0, "states_at_fermi_level_per_eV_per_atom": 0.33, "unenhanced_sommerfeld_coefficient_mJ_per_K2_per_mol_of_atoms": 0.79, "density_g_per_cm3": 10.14, "volume_Å3_per_atom": 14.21, "magnetic_order": "none", "dimensions_of_bonding": 3, "is_polar": false, "nearest_neighbours_Å": {"Rh–Ga": 2.6, "Ag–Ga": 2.83}, "neighbours": {"Rh1": "8 Ga at 2.60 Å and 5 Rh (4 at 3.00 and 1 at 3.04 Å)", "Rh2": "8 Ga (4 at 2.60 and 4 at 2.61 Å) and 6 Rh (4 at 3.00, 1 at 3.01 and 1 at 3.04 Å)", "Ag": "8 Ga at 2.83 Å and 4 Ag at 3.00 Å", "Ga1": "8 Rh at 2.60 Å and 6 Ga (4 at 3.00 and 2 at 3.03 Å)", "Ga2": "4 Rh at 2.60 Å, 4 Ag at 2.83 Å and 5 Ga (4 at 3.00 and 1 at 3.02 Å)", "Ga3": "8 Rh (4 at 2.60 and 4 at 2.61 Å) and 6 Ga (4 at 3.00, 1 at 3.02 and 1 at 3.03 Å)"}, "shortest_distances_of_other_pairs_Å": {"Rh–Ag": 3.37}, "lowest_mixture_of_other_formulas": [{"formula": "RhGa", "space_group": "Pm-3m", "share_of_atoms": 0.5, "formation_energy_eV_per_atom": -0.727, "structure_is_from": "the Materials Project"}, {"formula": "Rh3Ga5", "space_group": "P-1", "share_of_atoms": 0.4, "formation_energy_eV_per_atom": -0.633, "structure_is_from": "the Materials Project"}, {"formula": "Ag", "share_of_atoms": 0.1}], "energy_above_that_mixture_meV_per_atom": 76}, "notes_on_the_results": {"notes": ["No lower state came from starting with parallel or opposed spins."]}, "run_times": {"relaxation_and_ground_state": ["The learned potential PET-MAD, first guess at the structure, which DFT may not use (10 atoms): 14 s on 4 vCPUs (AMD EPYC).", "r²SCAN single point, 7 runs (10 atoms): from 8 s (64 k-points, spin-polarised) to 22 s (288 k-points, spin-polarised, light settings) on 4 vCPUs (AMD EPYC), summing to 1.7 min.", "r²SCAN single point, 5 runs (20 atoms, 144 k-points, spin-polarised, light settings): 10 to 24 s each on 16 vCPUs, summing to 73 s.", "r²SCAN relaxation (10 atoms, 324 k-points, 9 steps): 10 s on 16 vCPUs (AMD EPYC).", "r²SCAN single point with band energies (10 atoms, 324 k-points, bands at 169 k-points): 9 s on 16 vCPUs (AMD EPYC).", "Together these used 32 vCPU-minutes."]}}